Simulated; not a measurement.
{"formula": "NaHf2(AsO4)3", "space_group": "R-3c", "property": "point defect", "of": {"defect": "Nb on Hf's site"}, "method": {"name": "HSE06 supercell at one k-point, with the atoms held where r²SCAN left them after a search in PBEsol, and corrected for its size", "program": "VASP 6.6.1, with our DFT code for the band gap and the permittivities, and pydefect 0.10.1 for the correction"}, "notes": ["Charges from +1 to −3 were calculated, in a supercell of 108 atoms whose images lie 9.3 Å apart. There, at one mean-value k-point, away from Γ, VASP relaxed 20 defect structures with PBEsol, and then, with r²SCAN, the best at each charge that the defect held. A relaxation stops, often at its first step in the second functional, once it is predicted to gain under 4 meV more in the first or 8 meV in the second, and that gain is counted. One that runs out of steps may have up to 50 meV left. The size correction (after Kumagai and Oba) uses a static permittivity of 8.4 to 9.5 by axis.", "Where Nb has a partly filled d or f shell, its levels are less sure, since its structures and spins come from semilocal functionals, and a hybrid too can misplace such a shell.", "Only the nearest neighbours are listed, so longer bonds may be left out.", "The remaining notes are on the crystal's structure and ground state.", "The gap in r²SCAN is typically 20 to 30% too narrow, by our tests."], "caution": "Some of these results are doubtful; see the notes after them.", "values": {"host_band_gap_eV": 6.2, "stable_charges": [1, 0, -1, -3], "transition_levels": [{"charges": "+1/0", "above_valence_band_eV": 3.62, "below_conduction_band_eV": 2.57}, {"charges": "0/-1", "above_valence_band_eV": 4.13, "below_conduction_band_eV": 2.07}, {"charges": "-1/-3", "above_valence_band_eV": 4.62, "below_conduction_band_eV": 1.58}]}, "structure": {"cell": {"a": 9.168, "c": 22.932}, "sites": [["Na", "6b", 0, 0, 0], ["Hf", "12c", 0, 0, 0.1426], ["As", "18e", 0.2909, 0, 0.25], ["O", "36f", 0.0111, 0.1923, 0.1902], ["O", "36f", 0.0227, 0.1838, 0.9166]], "relaxed_in": "r²SCAN", "starting_structure": "a calculated one from the Materials Cloud three-dimensional crystals database, as copied in the data set Massive Atomic Diversity"}, "ground_state": {"method": "r²SCAN", "program": "our DFT code", "energy_above_hull_meV_per_atom": 0, "magnetic_order": "none"}, "notes_on_the_results": {"notes": ["VASP then ran HSE06 on five of the defect's structures and on the perfect cell, with the atoms held. Those are the states that were stable in r²SCAN or might become so, with any other spin that lay lowest in PBEsol but that neither of the two could hold, and the hybrid hasn't tested any other charge. The valence-band top is the perfect cell's highest level, moved by r²SCAN's step from its k-point to the true top, and the gap of 6.2 eV is HSE06's by our DFT code. These values leave out spin–orbit coupling, which hardly changes the ground state's gap.", "As the Fermi level rises through the gap, the defect's charge goes from +1 to 0, then −1, then −3. (+1/0) lies 3.62 eV above the valence-band top and 2.57 eV below the conduction-band bottom. (0/−1) lies 4.13 eV above the valence-band top and 2.07 eV below the conduction-band bottom. (−1/−3) lies 4.62 eV above the valence-band top and 1.58 eV below the conduction-band bottom. It takes more than one electron at once (negative U), and there the charge −2 lies 0.65 eV higher.", "Counting from the valence-band top, the study from r²SCAN's energies, in the same gap, has (+1/−1) at 3.75 eV; (−1/−3) at 4.47 eV.", "At a charge of +1, it has 6 O at 1.96 to 2.02 Å, where Hf had 6 O at 2.03 to 2.09 Å. At a charge of 0, with one unpaired electron and 91% of the atoms' spin on one Nb, it has 6 O at 2.03 to 2.09 Å, where Hf had 6 O at 2.03 to 2.09 Å. At a charge of −1, it has 6 O at 1.76 to 2.19 Å, where Hf had 6 O at 2.03 to 2.09 Å, and lies 0.3 Å off the site, and one Na atom has moved 1.0 Å towards the defect's site. At a charge of −3, it has 6 O at 1.78 to 2.27 Å, where Hf had 6 O at 2.03 to 2.09 Å, and lies 0.4 Å off the site, and 2 O atoms have moved 1.3 to 1.4 Å off their sites.", "In the study in r²SCAN, the last two electrons at a charge of −3 leave the spin as it was, and this Nb's bonds about as long. So they may be a pair that the perfect crystal would trap too, which wasn't calculated, and that charge may not be the defect's own. HSE06 often makes so wide a gap too narrow, by a few tenths of an eV or, in the widest, by over 2 eV, so levels may lie further from one edge or both than is given, and one just inside the true gap may be missed."], "on_the_method": {"known_error": "Twenty donors' levels were 0.13 eV from measured ones on average, but the eight deeper than 0.1 eV were 0.3 off and the worst 1.2."}}, "run_times": {"this_property": ["Our DFT code, HSE06 single point (36 atoms, 2×2×2 k-mesh): 71 s on 16 vCPUs (AMD EPYC).", "Our DFT code, r²SCAN single point with band energies (36 atoms, 50 k-points, bands at 4 k-points): 10 s on 16 vCPUs (AMD EPYC).", "Our DFT code, r²SCAN DFPT Γ-point phonons, permittivity and Born charges with their ground state (36 atoms, 16 k-points, further k-points of its own for the field's response): 96 s on 16 vCPUs (AMD EPYC).", "pydefect, finite-size charge corrections, 25 runs: 2 to 3 s each on 4 vCPUs, summing to 61 s.", "Its runs, timed or not, include those on the perfect crystal, and the semilocal search for the defect's structures."]}}